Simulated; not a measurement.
{"material": "amorphous Si₀.₉Tm₀.₁O₁.₉₅ on 4H-SiC", "family": "amorphous insulators on GaN and silicon carbide", "design": {"channel": "4H-SiC", "host": "Si", "guest": "Tm", "share": 0.1, "nitrogen": 0}, "what": "one periodic stack of amorphous Si₀.₉Tm₀.₁O₁.₉₅ and 4H-SiC(0001), with two interfaces", "formula": "Tm4C120H24O82Si152", "method": "Quenched from the melt with the learned potential PET-MAD, and partly relaxed in r²SCAN (our DFT code) with the channel's inner planes held. The barriers use this stack's line-up, HSE06 edges for the channel, and dielectric-dependent PBE0 edges for the vibrating glass. The channel is two mirrored halves, whose backs are capped with hydrogen and face each other across a gap.", "check_against_measurements": {"summary": "Barriers for holes were compared with 18 photoemission values from three groups, mostly of simple oxides on GaN. A change of insulator within one group's values was 0.63 eV off, against 1.03 eV for predicting no change, but among the metal oxides alone it was hardly better than predicting no change. Barriers for electrons failed the same check (1.6 eV off, no better than no change), and oxynitrides, the interface's own dipole and the other properties are unchecked.", "properties": {"barrier for holes": {"bar": "missed, with an error in a change of 0.63 eV, where 0.5 was allowed and predicting no change gives 1.03", "least_change_taken_as_resolved": "0.65 eV"}}, "failed": {"barrier for electrons": "an error in a change of 1.63 eV, against a bar of 0.50 and 1.60 for predicting no change"}}, "known_limit": "Against 12 measured cases on GaN and SiC, ten of this method's conduction edges were within about 0.8 eV, as often high as low. MgO's was about 3 eV too low, and that of an oxide of Al and Ti 1.5 eV too high. So a change in the barrier for electrons between insulators was no better than predicting none. Where our DFT code holds a lanthanide's 4f shell in the core, it uses pslibrary's PAW files with an added f projector. That projector was set by agreement with VASP, so a repeat in VASP isn't wholly independent.", "caveats": ["The learned potential treated Tm as Lu. DFT has Tm with its 4f shell in the core, so the edges leave out any 4f levels.", "By our own rule, a cell is partly crystallised if its cations' strongest Bragg peak is over half a perfect crystal's. Glassy ones have 0.15 to 0.4 of it, and some lie between.", "The hybrid's gaps of these glasses can miss those of real films by about 2 eV either way. Silica's is 9.9 eV against a measured 8.9 (Afanas'ev and Stesmans, 2000), and MgO's barriers on GaN are 2.3 eV for holes and 0.1 for electrons, against a measured 1.2 and 2.8 (Supardan and colleagues, 2019)."], "against_photoemission": "This very pair wasn't compared. In the check's SiO₂ on 4H-SiC, the insulator's conduction edge over the channel's valence edge is 0.13 eV above one group's measured value, and the barrier for holes is 0.88 eV above one group's measured value. This design may miss by another amount.", "quench_ps": 13.8, "partly_crystallised": false, "strongest_bragg_peak_of_the_cations": 0.312, "barriers_ev": {"electrons": 2.635, "holes": 3.161}, "r2scan_gap_at_one_k_point_ev": 2.828, "largest_force_left_ev_angstrom": 0.093, "structure_from_learned_potential": {"lattice_angstrom": [[9.228, 5.328, 0.0], [-9.228, 5.328, 0.0], [0.0, 0.0, 45.455]], "sites_fractional": [["Si", 0.9985, 0.5035, 0.603], ["Si", 0.1626, 0.83, 0.6043], ["Si", 0.0, 0.0038, 0.6027], ["Si", 0.1654, 0.3356, 0.6024], ["Si", 0.3339, 0.6712, 0.6023], ["Si", 0.3313, 0.1724, 0.6027], ["Si", 0.5011, 0.5053, 0.6011], ["Si", 0.666, 0.8345, 0.6022], ["Si", 0.502, 0.003, 0.6026], ["Si", 0.658, 0.3346, 0.6053], ["Si", 0.8293, 0.6698, 0.6013], ["Si", 0.837, 0.1704, 0.6035], ["C", 0.166, 0.6682, 0.5887], ["C", 0.3311, 0.0013, 0.5908], ["C", 0.1655, 0.169, 0.5883], ["C", 0.3321, 0.5022, 0.5894], ["C", 0.501, 0.8366, 0.5887], ["C", 0.4982, 0.3362, 0.5885], ["C", 0.6653, 0.6702, 0.5869], ["C", 0.8321, 0.0017, 0.5891], ["C", 0.6689, 0.1724, 0.5906], ["C", 0.8282, 0.4998, 0.5903], ["C", 0.9997, 0.836, 0.5897], ["C", 0.9997, 0.3374, 0.5889], ["Si", 0.1665, 0.6669, 0.5475], ["Si", 0.3325, 0.9998, 0.5482], ["Si", 0.1665, 0.167, 0.5472], ["Si", 0.3327, 0.5001, 0.5475], ["Si", 0.5003, 0.8339, 0.5473], ["Si", 0.5001, 0.3338, 0.5473], ["Si", 0.6665, 0.6673, 0.5465], ["Si", 0.833, 0.0002, 0.5475], ["Si", 0.6676, 0.1683, 0.5482], ["Si", 0.8317, 0.4991, 0.548], ["Si", 0.0002, 0.834, 0.5477], ["Si", 0.9998, 0.3341, 0.5475], ["C", 0.1667, 0.5, 0.5338], ["C", 0.3333, 0.8333, 0.5338], ["C", 0.1667, 1.0, 0.5338], ["C", 0.3333, 0.3333, 0.5338], ["C", 0.5, 0.6667, 0.5338], ["C", 0.5, 0.1667, 0.5338], ["C", 0.6667, 0.5, 0.5338], ["C", 0.8333, 0.8333, 0.5338], ["C", 0.6667, 1.0, 0.5338], ["C", 0.8333, 0.3333, 0.5338], ["C", 0.0, 0.6667, 0.5338], ["C", 0.0, 0.1667, 0.5338], ["Si", 0.1667, 0.5, 0.4921], ["Si", 0.3333, 0.8333, 0.4921], ["Si", 0.1667, 1.0, 0.4921], ["Si", 0.3333, 0.3333, 0.4921], ["Si", 0.5, 0.6667, 0.4921], ["Si", 0.5, 0.1667, 0.4921], ["Si", 0.6667, 0.5, 0.4921], ["Si", 0.8333, 0.8333, 0.4921], ["Si", 0.6667, 1.0, 0.4921], ["Si", 0.8333, 0.3333, 0.4921], ["Si", 0.0, 0.6667, 0.4921], ["Si", 0.0, 0.1667, 0.4921], ["C", 0.1667, 0.6667, 0.4782], ["C", 0.3333, 0.0, 0.4782], ["C", 0.1667, 0.1667, 0.4782], ["C", 0.3333, 0.5, 0.4782], ["C", 0.5, 0.8333, 0.4782], ["C", 0.5, 0.3333, 0.4782], ["C", 0.6667, 0.6667, 0.4782], ["C", 0.8333, 0.0, 0.4782], ["C", 0.6667, 0.1667, 0.4782], ["C", 0.8333, 0.5, 0.4782], ["C", 0.0, 0.8333, 0.4782], ["C", 0.0, 0.3333, 0.4782], ["Si", 0.1667, 0.6667, 0.4367], ["Si", 0.3333, 0.0, 0.4367], ["Si", 0.1667, 0.1667, 0.4367], ["Si", 0.3333, 0.5, 0.4367], ["Si", 0.5, 0.8333, 0.4367], ["Si", 0.5, 0.3333, 0.4367], ["Si", 0.6667, 0.6667, 0.4367], ["Si", 0.8333, 0.0, 0.4367], ["Si", 0.6667, 0.1667, 0.4367], ["Si", 0.8333, 0.5, 0.4367], ["Si", 0.0, 0.8333, 0.4367], ["Si", 0.0, 0.3333, 0.4367], ["C", 1.0, 0.5, 0.423], ["C", 0.1667, 0.8333, 0.423], ["C", 0.0, 0.0, 0.423], ["C", 0.1667, 0.3333, 0.423], ["C", 0.3333, 0.6667, 0.423], ["C", 0.3333, 0.1667, 0.423], ["C", 0.5, 0.5, 0.423], ["C", 0.6667, 0.8333, 0.423], ["C", 0.5, 1.0, 0.423], ["C", 0.6667, 0.3333, 0.423], ["C", 0.8333, 0.6667, 0.423], ["C", 0.8333, 0.1667, 0.423], ["Si", 1.0, 0.5, 0.3813], ["Si", 0.1667, 0.8333, 0.3813], ["Si", 0.0, 0.0, 0.3813], ["Si", 0.1667, 0.3333, 0.3813], ["Si", 0.3333, 0.6667, 0.3813], ["Si", 0.3333, 0.1667, 0.3813], ["Si", 0.5, 0.5, 0.3813], ["Si", 0.6667, 0.8333, 0.3813], ["Si", 0.5, 1.0, 0.3813], ["Si", 0.6667, 0.3333, 0.3813], ["Si", 0.8333, 0.6667, 0.3813], ["Si", 0.8333, 0.1667, 0.3813], ["C", 0.1667, 0.6667, 0.3674], ["C", 0.3333, 0.0, 0.3674], ["C", 0.1667, 0.1667, 0.3674], ["C", 0.3333, 0.5, 0.3674], ["C", 0.5, 0.8333, 0.3674], ["C", 0.5, 0.3333, 0.3674], ["C", 0.6667, 0.6667, 0.3674], ["C", 0.8333, 0.0, 0.3674], ["C", 0.6667, 0.1667, 0.3674], ["C", 0.8333, 0.5, 0.3674], ["C", 0.0, 0.8333, 0.3674], ["C", 0.0, 0.3333, 0.3674], ["H", 0.1667, 0.6667, 0.3439], ["H", 0.3333, 0.0, 0.3439], ["H", 0.1667, 0.1667, 0.3439], ["H", 0.3333, 0.5, 0.3439], ["H", 0.5, 0.8333, 0.3439], ["H", 0.5, 0.3333, 0.3439], ["H", 0.6667, 0.6667, 0.3439], ["H", 0.8333, 0.0, 0.3439], ["H", 0.6667, 0.1667, 0.3439], ["H", 0.8333, 0.5, 0.3439], ["H", 0.0, 0.8333, 0.3439], ["H", 0.0, 0.3333, 0.3439], ["Si", 0.0003, 0.5064, 0.9993], ["Si", 0.1728, 0.8542, 0.9974], ["Si", 0.9979, 0.0067, 0.0006], ["Si", 0.1701, 0.3363, 0.0008], ["Si", 0.3341, 0.6735, 0.9987], ["Si", 0.3445, 0.1754, 0.0035], ["Si", 0.5004, 0.5036, 0.0007], ["Si", 0.6666, 0.8333, 0.0018], ["Si", 0.4967, 0.9985, 0.9995], ["Si", 0.6719, 0.3418, 0.9998], ["Si", 0.8348, 0.6696, 0.001], ["Si", 0.8311, 0.165, 0.9989], ["C", 0.168, 0.6771, 0.0112], ["C", 0.3366, 0.0041, 0.0152], ["C", 0.1701, 0.1695, 0.0142], ["C", 0.3339, 0.5065, 0.0135], ["C", 0.5, 0.8353, 0.014], ["C", 0.5075, 0.3428, 0.0152], ["C", 0.668, 0.6682, 0.0145], ["C", 0.8316, 0.0025, 0.0149], ["C", 0.6653, 0.1687, 0.0117], ["C", 0.8364, 0.5043, 0.0151], ["C", 0.0017, 0.84, 0.0125], ["C", 0.9997, 0.336, 0.0123], ["Si", 0.1669, 0.6692, 0.0543], ["Si", 0.3335, 0.9996, 0.0559], ["Si", 0.1669, 0.1669, 0.0557], ["Si", 0.3334, 0.5016, 0.0553], ["Si", 0.4996, 0.8335, 0.0555], ["Si", 0.502, 0.3355, 0.0561], ["Si", 0.6668, 0.6665, 0.0558], ["Si", 0.833, 0.0005, 0.0559], ["Si", 0.6663, 0.1669, 0.0547], ["Si", 0.8337, 0.5005, 0.0558], ["Si", 0.0009, 0.8344, 0.055], ["Si", 0.9995, 0.3338, 0.0548], ["C", 0.1667, 0.5, 0.0691], ["C", 0.3333, 0.8333, 0.0691], ["C", 0.1667, 1.0, 0.0691], ["C", 0.3333, 0.3333, 0.0691], ["C", 0.5, 0.6667, 0.0691], ["C", 0.5, 0.1667, 0.0691], ["C", 0.6667, 0.5, 0.0691], ["C", 0.8333, 0.8333, 0.0691], ["C", 0.6667, 1.0, 0.0691], ["C", 0.8333, 0.3333, 0.0691], ["C", 0.0, 0.6667, 0.0691], ["C", 0.0, 0.1667, 0.0691], ["Si", 0.1667, 0.5, 0.1108], ["Si", 0.3333, 0.8333, 0.1108], ["Si", 0.1667, 1.0, 0.1108], ["Si", 0.3333, 0.3333, 0.1108], ["Si", 0.5, 0.6667, 0.1108], ["Si", 0.5, 0.1667, 0.1108], ["Si", 0.6667, 0.5, 0.1108], ["Si", 0.8333, 0.8333, 0.1108], ["Si", 0.6667, 1.0, 0.1108], ["Si", 0.8333, 0.3333, 0.1108], ["Si", 0.0, 0.6667, 0.1108], ["Si", 0.0, 0.1667, 0.1108], ["C", 0.1667, 0.6667, 0.1247], ["C", 0.3333, 0.0, 0.1247], ["C", 0.1667, 0.1667, 0.1247], ["C", 0.3333, 0.5, 0.1247], ["C", 0.5, 0.8333, 0.1247], ["C", 0.5, 0.3333, 0.1247], ["C", 0.6667, 0.6667, 0.1247], ["C", 0.8333, 0.0, 0.1247], ["C", 0.6667, 0.1667, 0.1247], ["C", 0.8333, 0.5, 0.1247], ["C", 0.0, 0.8333, 0.1247], ["C", 0.0, 0.3333, 0.1247], ["Si", 0.1667, 0.6667, 0.1662], ["Si", 0.3333, 0.0, 0.1662], ["Si", 0.1667, 0.1667, 0.1662], ["Si", 0.3333, 0.5, 0.1662], ["Si", 0.5, 0.8333, 0.1662], ["Si", 0.5, 0.3333, 0.1662], ["Si", 0.6667, 0.6667, 0.1662], ["Si", 0.8333, 0.0, 0.1662], ["Si", 0.6667, 0.1667, 0.1662], ["Si", 0.8333, 0.5, 0.1662], ["Si", 0.0, 0.8333, 0.1662], ["Si", 0.0, 0.3333, 0.1662], ["C", 1.0, 0.5, 0.1799], ["C", 0.1667, 0.8333, 0.1799], ["C", 0.0, 0.0, 0.1799], ["C", 0.1667, 0.3333, 0.1799], ["C", 0.3333, 0.6667, 0.1799], ["C", 0.3333, 0.1667, 0.1799], ["C", 0.5, 0.5, 0.1799], ["C", 0.6667, 0.8333, 0.1799], ["C", 0.5, 1.0, 0.1799], ["C", 0.6667, 0.3333, 0.1799], ["C", 0.8333, 0.6667, 0.1799], ["C", 0.8333, 0.1667, 0.1799], ["Si", 1.0, 0.5, 0.2216], ["Si", 0.1667, 0.8333, 0.2216], ["Si", 0.0, 0.0, 0.2216], ["Si", 0.1667, 0.3333, 0.2216], ["Si", 0.3333, 0.6667, 0.2216], ["Si", 0.3333, 0.1667, 0.2216], ["Si", 0.5, 0.5, 0.2216], ["Si", 0.6667, 0.8333, 0.2216], ["Si", 0.5, 1.0, 0.2216], ["Si", 0.6667, 0.3333, 0.2216], ["Si", 0.8333, 0.6667, 0.2216], ["Si", 0.8333, 0.1667, 0.2216], ["C", 0.1667, 0.6667, 0.2354], ["C", 0.3333, 0.0, 0.2354], ["C", 0.1667, 0.1667, 0.2354], ["C", 0.3333, 0.5, 0.2354], ["C", 0.5, 0.8333, 0.2354], ["C", 0.5, 0.3333, 0.2354], ["C", 0.6667, 0.6667, 0.2354], ["C", 0.8333, 0.0, 0.2354], ["C", 0.6667, 0.1667, 0.2354], ["C", 0.8333, 0.5, 0.2354], ["C", 0.0, 0.8333, 0.2354], ["C", 0.0, 0.3333, 0.2354], ["H", 0.1667, 0.6667, 0.259], ["H", 0.3333, 0.0, 0.259], ["H", 0.1667, 0.1667, 0.259], ["H", 0.3333, 0.5, 0.259], ["H", 0.5, 0.8333, 0.259], ["H", 0.5, 0.3333, 0.259], ["H", 0.6667, 0.6667, 0.259], ["H", 0.8333, 0.0, 0.259], ["H", 0.6667, 0.1667, 0.259], ["H", 0.8333, 0.5, 0.259], ["H", 0.0, 0.8333, 0.259], ["H", 0.0, 0.3333, 0.259], ["O", 0.1503, 0.3185, 0.6383], ["O", 0.6213, 0.3244, 0.6414], ["O", 0.2122, 0.8772, 0.8597], ["Si", 0.0803, 0.9155, 0.8691], ["O", 0.4534, 0.88, 0.8629], ["Si", 0.2938, 0.8007, 0.8784], ["O", 0.9363, 0.6532, 0.6809], ["O", 0.5356, 0.8509, 0.9208], ["Si", 0.5073, 0.2475, 0.898], ["O", 0.0792, 0.4349, 0.832], ["O", 0.4102, 0.0976, 0.917], ["O", 0.9464, 0.3603, 0.8819], ["Si", 0.4856, 0.49, 0.9297], ["O", 0.8241, 0.1397, 0.963], ["Si", 0.0118, 0.1735, 0.6524], ["O", 0.9814, 0.5131, 0.9632], ["Si", 0.6256, 0.9433, 0.8567], ["O", 0.43, 0.2494, 0.868], ["Si", 0.7731, 0.7657, 0.8475], ["O", 0.9883, 0.9362, 0.715], ["Si", 0.2172, 0.4194, 0.8203], ["O", 0.9532, 0.9915, 0.7883], ["O", 0.263, 0.3463, 0.8471], ["O", 0.6646, 0.8129, 0.6387], ["O", 0.1444, 0.8033, 0.6398], ["O", 0.3377, 0.6911, 0.9623], ["O", 0.6539, 0.1961, 0.7835], ["Si", 0.4975, 0.0437, 0.7675], ["O", 0.7484, 0.6323, 0.8687], ["O", 0.5226, 0.5278, 0.637], ["O", 0.2655, 0.114, 0.8218], ["O", 0.0282, 0.1777, 0.6873], ["O", 0.8341, 0.6543, 0.965], ["O", 0.7719, 0.2721, 0.8366], ["Si", 0.7214, 0.1178, 0.72], ["Si", 0.7809, 0.2492, 0.8722], ["Si", 0.1842, 0.28, 0.9325], ["O", 0.638, 0.3765, 0.7434], ["O", 0.6018, 0.6511, 0.9187], ["O", 0.204, 0.1394, 0.9302], ["Si", 0.5189, 0.0211, 0.6729], ["O", 0.4631, 0.5112, 0.7341], ["Tm", 0.5019, 0.622, 0.7793], ["O", 0.3346, 0.5734, 0.8085], ["O", 0.7292, 0.0803, 0.8774], ["O", 0.6537, 0.6441, 0.687], ["Si", 0.0505, 0.5012, 0.8612], ["Si", 0.978, 0.6452, 0.7724], ["O", 0.3855, 0.1871, 0.969], ["Si", 0.2796, 0.204, 0.8507], ["O", 0.4429, 0.8569, 0.6851], ["Si", 0.7539, 0.3478, 0.7586], ["O", 0.8722, 0.7207, 0.7701], ["O", 0.5668, 0.0315, 0.7372], ["Si", 0.0153, 0.162, 0.7796], ["Si", 0.9068, 0.0774, 0.9421], ["O", 0.4706, 0.9716, 0.9636], ["O", 0.8669, 0.1716, 0.6391], ["Si", 0.8172, 0.8278, 0.7827], ["Tm", 0.8792, 0.7152, 0.7179], ["O", 0.0663, 0.1814, 0.7452], ["Si", 0.0577, 0.6559, 0.6613], ["Tm", 0.2637, 0.9289, 0.8069], ["O", 0.8145, 0.2777, 0.7348], ["Tm", 0.4257, 0.3101, 0.7561], ["O", 0.8106, 0.0357, 0.7233], ["Si", 0.8833, 0.6337, 0.8859], ["O", 0.9833, 0.018, 0.9652], ["O", 0.2914, 0.8185, 0.9142], ["O", 0.8084, 0.6748, 0.6369], ["O", 0.1958, 0.9123, 0.9616], ["O", 0.811, 0.9408, 0.9207], ["O", 0.6703, 0.0042, 0.823], ["O", 0.338, 0.1963, 0.6383], ["O", 0.8863, 0.193, 0.7897], ["O", 0.8709, 0.4696, 0.7801], ["Si", 0.471, 0.2603, 0.6619], ["O", 0.6995, 0.3687, 0.9639], ["O", 0.1786, 0.3322, 0.9656], ["O", 0.0189, 0.6564, 0.7386], ["O", 0.4405, 0.9145, 0.7901], ["O", 0.3187, 0.4232, 0.9179], ["O", 0.4576, 0.3663, 0.6863], ["O", 0.1577, 0.2902, 0.795], ["O", 0.7252, 0.7427, 0.8132], ["O", 0.9548, 0.582, 0.8605], ["O", 0.6614, 0.8186, 0.9665], ["O", 0.3446, 0.6828, 0.6376], ["O", 0.9988, 0.5166, 0.6385], ["O", 0.1767, 0.6472, 0.682], ["Si", 0.8386, 0.5158, 0.9503], ["Si", 0.7516, 0.1664, 0.8096], ["O", 0.9497, 0.8705, 0.8454], ["O", 0.5164, 0.0061, 0.6378], ["O", 0.0061, 0.0279, 0.6386], ["O", 0.6746, 0.8252, 0.8624], ["O", 0.1525, 0.0865, 0.8736], ["Si", 0.6665, 0.6691, 0.651], ["Si", 0.4026, 0.8331, 0.9405], ["Si", 0.2953, 0.0705, 0.9436], ["O", 0.0926, 0.7303, 0.7974], ["O", 0.8457, 0.5378, 0.9154], ["O", 0.2074, 0.627, 0.8735], ["O", 0.0001, 0.8014, 0.8959], ["O", 0.5389, 0.3836, 0.9182], ["O", 0.6654, 0.2737, 0.8899], ["Si", 0.6554, 0.8111, 0.931], ["O", 0.6813, 0.1144, 0.6859], ["O", 0.4465, 0.1201, 0.6808], ["O", 0.384, 0.5818, 0.6861], ["O", 0.374, 0.0877, 0.7664], ["Si", 0.4838, 0.5222, 0.6991], ["Si", 0.9761, 0.0769, 0.7169], ["Si", 0.3386, 0.6932, 0.673], ["O", 0.494, 0.435, 0.7902], ["O", 0.691, 0.8072, 0.7615], ["O", 0.4924, 0.498, 0.9652], ["O", 0.0185, 0.2109, 0.9214]]}, "structure_after_r2scan": {"lattice_angstrom": [[9.228, 5.328, 0.0], [-9.228, 5.328, 0.0], [0.0, 0.0, 45.455]], "sites_fractional": [["Si", 0.9978, 0.4991, 0.6025], ["Si", 0.1613, 0.8255, 0.6042], ["Si", 0.9991, 0.9999, 0.6024], ["Si", 0.1641, 0.3314, 0.6025], ["Si", 0.3326, 0.6666, 0.6022], ["Si", 0.3303, 0.1679, 0.6024], ["Si", 0.4996, 0.5011, 0.6009], ["Si", 0.6649, 0.8308, 0.6023], ["Si", 0.5008, 0.9987, 0.6024], ["Si", 0.6573, 0.3303, 0.6049], ["Si", 0.8286, 0.6663, 0.6013], ["Si", 0.8361, 0.1664, 0.6035], ["C", 0.1655, 0.6647, 0.5886], ["C", 0.3303, 0.9974, 0.5908], ["C", 0.165, 0.1657, 0.5883], ["C", 0.3309, 0.4984, 0.5894], ["C", 0.4996, 0.8327, 0.5888], ["C", 0.4972, 0.3328, 0.5884], ["C", 0.6645, 0.6667, 0.5869], ["C", 0.8309, 0.998, 0.5891], ["C", 0.6679, 0.1685, 0.5906], ["C", 0.8278, 0.4968, 0.5902], ["C", 0.9991, 0.8326, 0.5897], ["C", 0.9988, 0.3336, 0.5889], ["Si", 0.1666, 0.6664, 0.5475], ["Si", 0.3322, 0.9989, 0.5482], ["Si", 0.1665, 0.1665, 0.5473], ["Si", 0.3324, 0.4993, 0.5475], ["Si", 0.5002, 0.8332, 0.5474], ["Si", 0.4999, 0.3333, 0.5473], ["Si", 0.6663, 0.6669, 0.5466], ["Si", 0.8326, 0.9994, 0.5476], ["Si", 0.6676, 0.1677, 0.5482], ["Si", 0.8315, 0.4986, 0.548], ["Si", 0.0001, 0.8335, 0.5478], ["Si", 0.9997, 0.3334, 0.5476], ["C", 0.1667, 0.5, 0.5338], ["C", 0.3333, 0.8333, 0.5338], ["C", 0.1667, 1.0, 0.5338], ["C", 0.3333, 0.3333, 0.5338], ["C", 0.5, 0.6667, 0.5338], ["C", 0.5, 0.1667, 0.5338], ["C", 0.6667, 0.5, 0.5338], ["C", 0.8333, 0.8333, 0.5338], ["C", 0.6667, 1.0, 0.5338], ["C", 0.8333, 0.3333, 0.5338], ["C", 0.0, 0.6667, 0.5338], ["C", 0.0, 0.1667, 0.5338], ["Si", 0.1667, 0.5, 0.4921], ["Si", 0.3333, 0.8333, 0.4921], ["Si", 0.1667, 1.0, 0.4921], ["Si", 0.3333, 0.3333, 0.4921], ["Si", 0.5, 0.6667, 0.4921], ["Si", 0.5, 0.1667, 0.4921], ["Si", 0.6667, 0.5, 0.4921], ["Si", 0.8333, 0.8333, 0.4921], ["Si", 0.6667, 1.0, 0.4921], ["Si", 0.8333, 0.3333, 0.4921], ["Si", 0.0, 0.6667, 0.4921], ["Si", 0.0, 0.1667, 0.4921], ["C", 0.1667, 0.6667, 0.4782], ["C", 0.3333, 0.0, 0.4782], ["C", 0.1667, 0.1667, 0.4782], ["C", 0.3333, 0.5, 0.4782], ["C", 0.5, 0.8333, 0.4782], ["C", 0.5, 0.3333, 0.4782], ["C", 0.6667, 0.6667, 0.4782], ["C", 0.8333, 0.0, 0.4782], ["C", 0.6667, 0.1667, 0.4782], ["C", 0.8333, 0.5, 0.4782], ["C", 0.0, 0.8333, 0.4782], ["C", 0.0, 0.3333, 0.4782], ["Si", 0.1667, 0.6667, 0.4367], ["Si", 0.3333, 0.0, 0.4367], ["Si", 0.1667, 0.1667, 0.4367], ["Si", 0.3333, 0.5, 0.4367], ["Si", 0.5, 0.8333, 0.4367], ["Si", 0.5, 0.3333, 0.4367], ["Si", 0.6667, 0.6667, 0.4367], ["Si", 0.8333, 0.0, 0.4367], ["Si", 0.6667, 0.1667, 0.4367], ["Si", 0.8333, 0.5, 0.4367], ["Si", 0.0, 0.8333, 0.4367], ["Si", 0.0, 0.3333, 0.4367], ["C", 1.0, 0.5, 0.423], ["C", 0.1667, 0.8333, 0.423], ["C", 0.0, 0.0, 0.423], ["C", 0.1667, 0.3333, 0.423], ["C", 0.3333, 0.6667, 0.423], ["C", 0.3333, 0.1667, 0.423], ["C", 0.5, 0.5, 0.423], ["C", 0.6667, 0.8333, 0.423], ["C", 0.5, 1.0, 0.423], ["C", 0.6667, 0.3333, 0.423], ["C", 0.8333, 0.6667, 0.423], ["C", 0.8333, 0.1667, 0.423], ["Si", 1.0, 0.5, 0.3813], ["Si", 0.1667, 0.8333, 0.3813], ["Si", 0.0, 0.0, 0.3813], ["Si", 0.1667, 0.3333, 0.3813], ["Si", 0.3333, 0.6667, 0.3813], ["Si", 0.3333, 0.1667, 0.3813], ["Si", 0.5, 0.5, 0.3813], ["Si", 0.6667, 0.8333, 0.3813], ["Si", 0.5, 1.0, 0.3813], ["Si", 0.6667, 0.3333, 0.3813], ["Si", 0.8333, 0.6667, 0.3813], ["Si", 0.8333, 0.1667, 0.3813], ["C", 0.1667, 0.6667, 0.3674], ["C", 0.3333, 0.0, 0.3674], ["C", 0.1667, 0.1667, 0.3674], ["C", 0.3333, 0.5, 0.3674], ["C", 0.5, 0.8333, 0.3674], ["C", 0.5, 0.3333, 0.3674], ["C", 0.6667, 0.6667, 0.3674], ["C", 0.8333, 0.0, 0.3674], ["C", 0.6667, 0.1667, 0.3674], ["C", 0.8333, 0.5, 0.3674], ["C", 0.0, 0.8333, 0.3674], ["C", 0.0, 0.3333, 0.3674], ["H", 0.1667, 0.6667, 0.3439], ["H", 0.3333, 0.0, 0.3439], ["H", 0.1667, 0.1667, 0.3439], ["H", 0.3333, 0.5, 0.3439], ["H", 0.5, 0.8333, 0.3439], ["H", 0.5, 0.3333, 0.3439], ["H", 0.6667, 0.6667, 0.3439], ["H", 0.8333, 0.0, 0.3439], ["H", 0.6667, 0.1667, 0.3439], ["H", 0.8333, 0.5, 0.3439], ["H", 0.0, 0.8333, 0.3439], ["H", 0.0, 0.3333, 0.3439], ["Si", 0.0005, 0.5023, 0.9997], ["Si", 0.1719, 0.8496, 0.9976], ["Si", 0.9982, 0.0033, 0.0008], ["Si", 0.1701, 0.3333, 0.0007], ["Si", 0.3343, 0.6692, 0.9992], ["Si", 0.3441, 0.1714, 0.0034], ["Si", 0.5003, 0.4994, 0.0005], ["Si", 0.667, 0.8298, 0.0019], ["Si", 0.4961, 0.994, 0.9994], ["Si", 0.6706, 0.3369, 0.0002], ["Si", 0.8345, 0.6655, 0.0007], ["Si", 0.8316, 0.1618, 0.9989], ["C", 0.1682, 0.6736, 0.0113], ["C", 0.3363, 0.0005, 0.0151], ["C", 0.1702, 0.1668, 0.0141], ["C", 0.3342, 0.5028, 0.0135], ["C", 0.5007, 0.8322, 0.0141], ["C", 0.5065, 0.3389, 0.0153], ["C", 0.6679, 0.6645, 0.0143], ["C", 0.8318, 0.9994, 0.0149], ["C", 0.6651, 0.1647, 0.0117], ["C", 0.8362, 0.501, 0.0152], ["C", 0.001, 0.8363, 0.0125], ["C", 0.0001, 0.3329, 0.0124], ["Si", 0.1668, 0.6686, 0.0544], ["Si", 0.3335, 0.999, 0.0559], ["Si", 0.167, 0.1664, 0.0556], ["Si", 0.3336, 0.501, 0.0552], ["Si", 0.4998, 0.8331, 0.0554], ["Si", 0.5019, 0.3349, 0.056], ["Si", 0.6668, 0.6657, 0.0556], ["Si", 0.8329, 1.0, 0.0558], ["Si", 0.6661, 0.1659, 0.0546], ["Si", 0.8336, 0.5, 0.0558], ["Si", 0.0006, 0.8337, 0.0549], ["Si", 0.9995, 0.333, 0.0548], ["C", 0.1667, 0.5, 0.0691], ["C", 0.3333, 0.8333, 0.0691], ["C", 0.1667, 1.0, 0.0691], ["C", 0.3333, 0.3333, 0.0691], ["C", 0.5, 0.6667, 0.0691], ["C", 0.5, 0.1667, 0.0691], ["C", 0.6667, 0.5, 0.0691], ["C", 0.8333, 0.8333, 0.0691], ["C", 0.6667, 1.0, 0.0691], ["C", 0.8333, 0.3333, 0.0691], ["C", 0.0, 0.6667, 0.0691], ["C", 0.0, 0.1667, 0.0691], ["Si", 0.1667, 0.5, 0.1108], ["Si", 0.3333, 0.8333, 0.1108], ["Si", 0.1667, 1.0, 0.1108], ["Si", 0.3333, 0.3333, 0.1108], ["Si", 0.5, 0.6667, 0.1108], ["Si", 0.5, 0.1667, 0.1108], ["Si", 0.6667, 0.5, 0.1108], ["Si", 0.8333, 0.8333, 0.1108], ["Si", 0.6667, 1.0, 0.1108], ["Si", 0.8333, 0.3333, 0.1108], ["Si", 0.0, 0.6667, 0.1108], ["Si", 0.0, 0.1667, 0.1108], ["C", 0.1667, 0.6667, 0.1247], ["C", 0.3333, 0.0, 0.1247], ["C", 0.1667, 0.1667, 0.1247], ["C", 0.3333, 0.5, 0.1247], ["C", 0.5, 0.8333, 0.1247], ["C", 0.5, 0.3333, 0.1247], ["C", 0.6667, 0.6667, 0.1247], ["C", 0.8333, 0.0, 0.1247], ["C", 0.6667, 0.1667, 0.1247], ["C", 0.8333, 0.5, 0.1247], ["C", 0.0, 0.8333, 0.1247], ["C", 0.0, 0.3333, 0.1247], ["Si", 0.1667, 0.6667, 0.1662], ["Si", 0.3333, 0.0, 0.1662], ["Si", 0.1667, 0.1667, 0.1662], ["Si", 0.3333, 0.5, 0.1662], ["Si", 0.5, 0.8333, 0.1662], ["Si", 0.5, 0.3333, 0.1662], ["Si", 0.6667, 0.6667, 0.1662], ["Si", 0.8333, 0.0, 0.1662], ["Si", 0.6667, 0.1667, 0.1662], ["Si", 0.8333, 0.5, 0.1662], ["Si", 0.0, 0.8333, 0.1662], ["Si", 0.0, 0.3333, 0.1662], ["C", 1.0, 0.5, 0.1799], ["C", 0.1667, 0.8333, 0.1799], ["C", 0.0, 0.0, 0.1799], ["C", 0.1667, 0.3333, 0.1799], ["C", 0.3333, 0.6667, 0.1799], ["C", 0.3333, 0.1667, 0.1799], ["C", 0.5, 0.5, 0.1799], ["C", 0.6667, 0.8333, 0.1799], ["C", 0.5, 1.0, 0.1799], ["C", 0.6667, 0.3333, 0.1799], ["C", 0.8333, 0.6667, 0.1799], ["C", 0.8333, 0.1667, 0.1799], ["Si", 1.0, 0.5, 0.2216], ["Si", 0.1667, 0.8333, 0.2216], ["Si", 0.0, 0.0, 0.2216], ["Si", 0.1667, 0.3333, 0.2216], ["Si", 0.3333, 0.6667, 0.2216], ["Si", 0.3333, 0.1667, 0.2216], ["Si", 0.5, 0.5, 0.2216], ["Si", 0.6667, 0.8333, 0.2216], ["Si", 0.5, 1.0, 0.2216], ["Si", 0.6667, 0.3333, 0.2216], ["Si", 0.8333, 0.6667, 0.2216], ["Si", 0.8333, 0.1667, 0.2216], ["C", 0.1667, 0.6667, 0.2354], ["C", 0.3333, 0.0, 0.2354], ["C", 0.1667, 0.1667, 0.2354], ["C", 0.3333, 0.5, 0.2354], ["C", 0.5, 0.8333, 0.2354], ["C", 0.5, 0.3333, 0.2354], ["C", 0.6667, 0.6667, 0.2354], ["C", 0.8333, 0.0, 0.2354], ["C", 0.6667, 0.1667, 0.2354], ["C", 0.8333, 0.5, 0.2354], ["C", 0.0, 0.8333, 0.2354], ["C", 0.0, 0.3333, 0.2354], ["H", 0.1667, 0.6667, 0.259], ["H", 0.3333, 0.0, 0.259], ["H", 0.1667, 0.1667, 0.259], ["H", 0.3333, 0.5, 0.259], ["H", 0.5, 0.8333, 0.259], ["H", 0.5, 0.3333, 0.259], ["H", 0.6667, 0.6667, 0.259], ["H", 0.8333, 0.0, 0.259], ["H", 0.6667, 0.1667, 0.259], ["H", 0.8333, 0.5, 0.259], ["H", 0.0, 0.8333, 0.259], ["H", 0.0, 0.3333, 0.259], ["O", 0.148, 0.3114, 0.6386], ["O", 0.62, 0.3166, 0.6411], ["O", 0.2039, 0.8402, 0.8597], ["Si", 0.076, 0.883, 0.8692], ["O", 0.443, 0.8397, 0.863], ["Si", 0.2855, 0.7665, 0.8791], ["O", 0.9311, 0.637, 0.6803], ["O", 0.5346, 0.8369, 0.921], ["Si", 0.5039, 0.2303, 0.898], ["O", 0.0713, 0.4012, 0.833], ["O", 0.406, 0.0822, 0.9174], ["O", 0.9351, 0.3265, 0.8822], ["Si", 0.4882, 0.4809, 0.9295], ["O", 0.8262, 0.1361, 0.9628], ["Si", 0.0097, 0.1658, 0.6524], ["O", 0.9812, 0.5052, 0.9636], ["Si", 0.6162, 0.9104, 0.8574], ["O", 0.4285, 0.2244, 0.8672], ["Si", 0.7687, 0.7364, 0.848], ["O", 0.995, 0.9184, 0.7138], ["Si", 0.2078, 0.384, 0.821], ["O", 0.9504, 0.9589, 0.7884], ["O", 0.252, 0.3092, 0.8475], ["O", 0.663, 0.8076, 0.6389], ["O", 0.1411, 0.794, 0.6398], ["O", 0.3377, 0.6814, 0.9628], ["O", 0.6436, 0.1581, 0.7836], ["Si", 0.4896, 0.0073, 0.7669], ["O", 0.7422, 0.6011, 0.8686], ["O", 0.5216, 0.5223, 0.6369], ["O", 0.2595, 0.0789, 0.8222], ["O", 0.0253, 0.1627, 0.6875], ["O", 0.8348, 0.6464, 0.9646], ["O", 0.7608, 0.2389, 0.8366], ["Si", 0.7164, 0.0866, 0.7197], ["Si", 0.7695, 0.2191, 0.8723], ["Si", 0.1868, 0.277, 0.9327], ["O", 0.6255, 0.3328, 0.7429], ["O", 0.609, 0.6426, 0.9192], ["O", 0.2094, 0.1384, 0.9301], ["Si", 0.5168, 0.0096, 0.6726], ["O", 0.4612, 0.4898, 0.7336], ["Tm", 0.4918, 0.5957, 0.7792], ["O", 0.3251, 0.5389, 0.8096], ["O", 0.7134, 0.0497, 0.8779], ["O", 0.6498, 0.634, 0.6867], ["Si", 0.0422, 0.4676, 0.8621], ["Si", 0.9641, 0.6087, 0.7724], ["O", 0.3864, 0.1797, 0.969], ["Si", 0.2745, 0.1705, 0.8509], ["O", 0.4384, 0.8451, 0.6846], ["Si", 0.7438, 0.3103, 0.7587], ["O", 0.8608, 0.6871, 0.7703], ["O", 0.5622, 0.9976, 0.7369], ["Si", 0.0065, 0.1286, 0.7801], ["Si", 0.9087, 0.0727, 0.9422], ["O", 0.4685, 0.9615, 0.9634], ["O", 0.8659, 0.1658, 0.6392], ["Si", 0.8103, 0.7969, 0.7834], ["Tm", 0.8756, 0.695, 0.7178], ["O", 0.0548, 0.1519, 0.7455], ["Si", 0.0558, 0.6452, 0.6608], ["Tm", 0.2552, 0.8918, 0.8066], ["O", 0.8112, 0.2425, 0.736], ["Tm", 0.4143, 0.2776, 0.7551], ["O", 0.8028, 0.0003, 0.7207], ["Si", 0.8771, 0.6035, 0.8859], ["O", 0.9859, 0.0144, 0.9653], ["O", 0.2885, 0.7986, 0.9143], ["O", 0.8073, 0.6704, 0.6369], ["O", 0.1937, 0.9056, 0.9617], ["O", 0.8125, 0.9349, 0.9209], ["O", 0.6566, 0.9692, 0.8236], ["O", 0.3364, 0.1867, 0.6382], ["O", 0.8756, 0.1549, 0.7907], ["O", 0.8569, 0.4341, 0.7803], ["Si", 0.4702, 0.2495, 0.6613], ["O", 0.6972, 0.3605, 0.9643], ["O", 0.1786, 0.3296, 0.9655], ["O", 0.0045, 0.6211, 0.7386], ["O", 0.43, 0.8735, 0.7885], ["O", 0.3216, 0.4203, 0.918], ["O", 0.456, 0.3553, 0.6855], ["O", 0.1482, 0.2566, 0.7954], ["O", 0.7194, 0.7124, 0.8138], ["O", 0.9479, 0.5499, 0.8608], ["O", 0.6632, 0.8129, 0.9666], ["O", 0.342, 0.6718, 0.6376], ["O", 0.9988, 0.5076, 0.638], ["O", 0.1732, 0.6354, 0.6819], ["Si", 0.8376, 0.5052, 0.9509], ["Si", 0.7406, 0.1309, 0.81], ["O", 0.9452, 0.841, 0.8456], ["O", 0.5159, 0.999, 0.6376], ["O", 0.0045, 0.0214, 0.6383], ["O", 0.6735, 0.7988, 0.8633], ["O", 0.1524, 0.0532, 0.8745], ["Si", 0.6647, 0.6633, 0.6507], ["Si", 0.4024, 0.8215, 0.9408], ["Si", 0.294, 0.0629, 0.9439], ["O", 0.0807, 0.6932, 0.7972], ["O", 0.839, 0.5119, 0.9158], ["O", 0.1975, 0.5919, 0.8756], ["O", 0.994, 0.7707, 0.896], ["O", 0.5342, 0.3701, 0.9169], ["O", 0.6605, 0.2516, 0.8904], ["Si", 0.6585, 0.8026, 0.9313], ["O", 0.6785, 0.0973, 0.686], ["O", 0.4471, 0.1111, 0.6808], ["O", 0.3793, 0.5695, 0.6867], ["O", 0.368, 0.054, 0.766], ["Si", 0.481, 0.5095, 0.6986], ["Si", 0.973, 0.0539, 0.716], ["Si", 0.3348, 0.6809, 0.6729], ["O", 0.4823, 0.4069, 0.789], ["O", 0.6868, 0.783, 0.7623], ["O", 0.4933, 0.4883, 0.965], ["O", 0.0213, 0.2046, 0.9214]]}, "definitions": "The barrier for holes is the channel's valence edge less the insulator's, and that for electrons is the insulator's conduction edge less the channel's. By our own rule, the glass's valence edge passes over one filled level for every 20 anions, which in oxides usually puts it 0.2 to 0.7 eV under the highest, and with nitrogen can put it further. Its conduction edge passes over up to as many empty levels that are spread over fewer than ten atoms.", "run_times": ["r²SCAN and HSE06 on the channel's crystal in our DFT code (8 atoms): 8 s on 16 vCPUs (Intel Xeon).", "melt, quench and vibrations of the glass with PET-MAD, 6 runs (115 atoms): 1,721 to 2,718 s each on 4 vCPUs (AMD EPYC).", "r²SCAN relaxation of the glass in our DFT code, 6 runs (115 atoms): 211 to 540 s each on 16 vCPUs (Intel Xeon).", "levels of the glass in our DFT code, once with HSE06 and twice with dielectric-dependent PBE0, 6 runs (115 atoms): 293 to 575 s each on 16 vCPUs (Intel Xeon).", "melt and quench of the insulator on the channel with PET-MAD, 10 runs (286 atoms): 1,356 to 2,663 s each on 16 vCPUs (AMD EPYC).", "r²SCAN relaxation of the stack in our DFT code, 10 runs (382 atoms): 235 to 576 s each on 16 vCPUs (Intel Xeon)."]}